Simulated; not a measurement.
{"formula": "ZrTaC", "space_group": "Pmmn", "property": "plasma frequency and Fermi velocity", "method": {"name": "r²SCAN", "program": "The DFT code and BoltzTraP2 26.3.1", "known_error": "In our tests on 28 metals, its plasma frequencies missed the measured ones by 13% in the median and were mostly too high, most of all in the magnets Fe and FeSn, at 1.7 and 2.6 times the measured."}, "notes": ["BoltzTraP2 interpolated the bands from 360 irreducible k-points. The sums over the Fermi surface are at 300 K, without spin–orbit coupling. The plasma frequency is Drude's, unscreened. All electrons are taken to have one mean free path λ, which isn't calculated. Correlations that make electrons heavier are left out."], "structure": {"origin_choice": 2, "cell": {"a": 3.267, "b": 4.339, "c": 6.608}, "sites": [["Zr", "2a", 0.25, 0.25, 0.1359], ["Ta", "2a", 0.25, 0.25, 0.6019], ["C", "2b", 0.25, 0.75, 0.621]], "relaxed_in": "r²SCAN", "starting_structure": "a calculated one from the Alexandria database"}, "values": {"plasma_frequency_eV": 3.84, "rms_fermi_velocity_1e5_m_per_s": 4.33, "resistivity_times_mean_free_path_1e-16_ohm_m2": 15.1, "lowest_plasma_frequency_eV": 2.35, "highest_plasma_frequency_eV": 4.66, "resistivity_times_mean_free_path_along_best_axis_1e-16_ohm_m2": 10.7, "resistivity_times_mean_free_path_along_worst_axis_1e-16_ohm_m2": 37.1}, "ground_state": {"method": "r²SCAN", "program": "dft", "energy_above_hull_meV_per_atom": 113, "magnetic_order": "none"}, "notes_on_the_results": {"notes": ["The plasma frequency is 4.66 eV along a, 4.12 along b and 2.35 along c, with a root mean square of 3.84. On their own k-mesh, these sums have 0.47 states per eV and atom at the Fermi level.", "The resistivity times λ is 10.7 × 10⁻¹⁶ Ω m² along a, 12.8 along b and 37.1 along c, with a harmonic mean of 15.1."]}, "run_times": {"this_property": ["r²SCAN single point with band energies, 2 runs (6 atoms, 480 k-points): 11 s (bands at 140 k-points) and 11 s (bands at 320 k-points) on 4 vCPUs (AMD EPYC).", "r²SCAN single point with band energies (6 atoms, 480 k-points, bands at 360 k-points): 9 s on 16 vCPUs (AMD EPYC).", "BoltzTraP2, band interpolation and Boltzmann transport, 2 runs (6 atoms, 4 bands): 3 s (140 irreducible k-points) and 3 s (360 irreducible k-points) on 4 vCPUs (Intel Xeon).", "Together these used 4.3 vCPU-minutes."]}}